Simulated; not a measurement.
{"formula": "Ca3ScTa3N8", "space_group": "R-3m", "property": "elastic stiffness", "method": {"name": "r²SCAN, from the stresses under strains of about 1% with the atoms relaxed, at 0 K", "program": "dft", "known_error": "In our tests of r²SCAN on semiconductors and insulators without moments, the bulk modulus was typically 6% from the measured one (167 crystals), and the shear modulus 4%, mostly too high (57). The strained cells have tetrahedra with Blöchl's correction."}, "notes": ["The constants are the independent ones, in Voigt's notation, with x along a and y in the plane of a and b.", "The first three moduli are a polycrystal's, as Hill's means of Reuss's and Voigt's bounds, and they give the sound speeds and the Debye temperature. The hydrostatic bulk modulus is a single crystal's, in the limit of zero pressure. The minimum conductivity is Cahill's estimate of what vibrations alone would carry in the same solid fully disordered, at high temperature, and isn't the crystal's.", "An elastically stable crystal can still have unstable vibrations.", "The values leave out spin–orbit coupling."], "caution": "The crystal's structure or ground state is in some doubt; see the notes after the results.", "structure": {"cell": {"a": 6.303, "c": 16.726}, "sites": [["Ca", "9d", 0.5, 0, 0.5], ["Sc", "3a", 0, 0, 0], ["Ta", "9e", 0.5, 0, 0], ["N", "6c", 0, 0, 0.2623], ["N", "18h", 0.1609, 0.8391, 0.6007]], "relaxed_in": "r²SCAN", "starting_structure": "a calculated one from the Alexandria database"}, "values": {"bulk_modulus_GPa": 178, "shear_modulus_GPa": 130, "young_modulus_GPa": 313, "poisson_ratio": 0.21, "elastically_stable": true, "elastic_constants_GPa": {"C11": 423, "C12": 87.7, "C13": 68.4, "C33": 325, "C44": 95.3, "C14": -10.5}, "density_g_per_cm3": 7.1, "hydrostatic_bulk_modulus_GPa": 177, "bulk_modulus_bounds_GPa": [177, 180], "shear_modulus_bounds_GPa": [125, 135], "universal_anisotropy_index": 0.41, "bulk_over_shear_modulus": 1.37, "young_moduli_along_x_y_z_GPa": [393, 393, 307], "linear_compressibilities_along_x_y_z_per_TPa": [1.64, 1.64, 2.38], "longitudinal_sound_speed_km_per_s": 7.03, "transverse_sound_speed_km_per_s": 4.28, "mean_sound_speed_km_per_s": 4.72, "debye_temperature_K": 601, "minimum_lattice_thermal_conductivity_W_per_m_K": 1.6}, "ground_state": {"method": "r²SCAN", "program": "dft", "energy_above_hull_meV_per_atom": 83, "magnetic_order": "none"}, "notes_on_the_results": {"notes": ["The remaining notes are on the crystal's structure and ground state.", "In r²SCAN, a gap as narrow as this crystal's is often half the real one, or less."]}, "run_times": {"this_property": ["r²SCAN relaxation in a fixed cell for the elastic constants, 4 runs (15 atoms, 11×11×11 k-mesh): from 33 s to 37 s (both of those: 4 steps) on 16 vCPUs (AMD EPYC), summing to 2.3 min."]}}